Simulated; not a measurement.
{"formula": "Y8NiSn2", "space_group": "C2/m", "property": "electric field gradients and quadrupole couplings", "method": {"name": "r²SCAN", "program": "our DFT code", "known_error": "In our tests on 74 crystals, 83 quadrupole couplings of various elements lay typically 10% from the measured ones, and within 25% four times in five, though small ones can be far off."}, "notes": ["The gradients are for atoms at rest. Vzz is the tensor's principal value of largest size. A coupling is the size of eQVzz/h, for the isotope's tabulated quadrupole moment Q (Stone, IAEA, INDC(NDS)-0833, 2021). A site's number counts its element's sites in the structure's order.", "Spin–orbit coupling is left out, which can move the gradients at and beside Sn. In our tests it moved some heavy elements' by next to nothing, and Bi's in Bi₂Se₃ by over half.", "The gradient at Ni is less sure than the known error says. In our repeats of gradients over 0.3 × 10²¹ V/m² that passed our other checks, our DFT code's and VASP's sizes differed by over a quarter at 17 of 48 sites of Ni and 12 of 44 of Ir, against 4% of all others."], "caution": "Some of these results are doubtful; see the notes after them.", "values": {"sites": {"Y1": {"Vzz_1e21_V_per_m2": 3.42, "asymmetry": 0.32}, "Y2": {"Vzz_1e21_V_per_m2": -5.8, "asymmetry": 0.33}, "Y3": {"Vzz_1e21_V_per_m2": 5.65, "asymmetry": 0.91}, "Y4": {"Vzz_1e21_V_per_m2": 6.03, "asymmetry": 0.48}, "Ni": {"Vzz_1e21_V_per_m2": 5.42, "asymmetry": 0.33, "Vzz_axis": "at 14° to its shortest bond (to Y)", "isotope": "61Ni", "quadrupole_coupling_size_MHz": 21.2, "highest_NQR_line_MHz": 10.8}, "Sn": {"Vzz_1e21_V_per_m2": 10.2, "asymmetry": 0.2}}}, "structure": {"cell": {"a": 19.062, "b": 4.847, "c": 6.846, "beta": 101.66}, "sites": [["Y", "4i", 0.0923, 0, 0.4832], ["Y", "4i", 0.1421, 0, 0.0129], ["Y", "4i", 0.2811, 0, 0.6749], ["Y", "4i", 0.4872, 0, 0.2156], ["Ni", "2a", 0, 0, 0], ["Sn", "4i", 0.3194, 0, 0.2378]], "relaxed_in": "r²SCAN", "starting_structure": "a calculated one from the Alexandria database"}, "ground_state": {"method": "r²SCAN", "program": "our DFT code", "energy_above_hull_meV_per_atom": 113, "magnetic_order": "none"}, "notes_on_the_results": {"notes": ["By Löwdin's projections, Ni's d orbitals hold 8.85 electrons, and dxy + dx²−y² − (dxz + dyz)/2 − dz² is +0.05, with z along the axis of Vzz. These counts move charge from anions to cations, so they compare only between sites with like neighbours, and to about 0.03 electron. A positive imbalance makes Vzz more positive, but uneven p orbitals, which aren't counted, often outweigh it.", "At Y1, Y2, Y3, Y4 and Sn, a coarser mesh of k-points may change the gradient by up to a quarter, or by 0.04 × 10²¹ V/m² where it is small.", "Where the asymmetry is near 1, Vzz's sign and axis say little."]}, "run_times": {"this_property": ["Our DFT code, r²SCAN single point with electric field gradients, 2 runs (11 atoms): 18 s (280 k-points) and 37 s (756 k-points) on 16 vCPUs (Intel Xeon).", "Our DFT code, r²SCAN single point (11 atoms, 280 k-points): 32 s on 16 vCPUs (Intel Xeon).", "Together these used 23 vCPU-minutes."]}}